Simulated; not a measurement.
{"formula": "MnFeSi2", "space_group": "P2_1", "property": "surface energy and work function", "of": {"face": "(1 0 0)", "termination": "FeSi, with Si at 0.87 Å beneath it as cut"}, "method": {"name": "r²SCAN on a slab", "program": "dft", "known_error": "In our r²SCAN tests on four faces of Fe and Ni, work functions were 0.25 to 1.0 eV too low, and Fe's mean surface energy matched measurement; other magnets' are untested."}, "notes": ["Those differ slightly, which adds to the error of any difference between the runs, and can by itself fail a check.", "The slab was started in the crystal's magnetic order, and no other was tried at the face.", "The surface stress is rough: in our test on one face of a metal, it went from 0.8 to 1.9 N/m with the mesh and the thickness.", "The moments are sizes, for each element's outermost atoms, however deep those lie. Each is within a sphere whose radius is about 0.4 of its atom's shortest bond, so a change in that bond at the face changes the value by that alone.", "The cut breaks 19.8 Fe–Si (2.26 to 2.37 Å), 9.9 Fe–Fe (2.78 Å), 9.9 Mn–Fe (2.76 Å) and 9.9 Mn–Si (2.51 Å) bonds per nm², for the two new faces together.", "The slab is bare and stoichiometric. A learned potential (PET-OMat) chose its cut and starting positions, from which r²SCAN relaxed it. A reconstruction may have been missed, and no other thickness was tried.", "The remaining notes are on the crystal's structure and ground state.", "r²SCAN puts the magnetic metals Cr, Fe and Co too low in energy beside many of their compounds, so one that has been made can seem unstable, most of all where that element is among its competing phases.", "r²SCAN can give a metal moments that are too large, or that the real one lacks, and can choose the wrong order."], "structure": {"cell": {"a": 4.485, "b": 4.501, "c": 4.499, "beta": 90.56}, "sites": [["Mn", "2a", 0.1371, 0, 0.1098], ["Fe", "2a", 0.3591, 0.7223, 0.6131], ["Si", "2a", 0.1586, 0.2074, 0.5942], ["Si", "2a", 0.3466, 0.5142, 0.1008]], "relaxed_in": "r²SCAN", "starting_structure": "a calculated one from the Materials Project", "slab": {"atoms": 24, "thickness_A": 13.5, "surface_cell": {"a": 4.5, "b": 4.5, "gamma": 90.0}}}, "values": {"surface_energy_J_per_m2": 1.94, "work_function_eV": 4.51, "tensile_surface_stress_averaged_over_directions_N_per_m": 1.0, "outer_atoms_move_out_from_slab_middle_A": {"Si": 0.05, "Fe": -0.14}, "moment_within_spheres_of_topmost_atoms_μB": {"Fe": 2.42, "Mn": 2.43}, "their_moment_within_spheres_in_the_crystal_μB": {"Fe": 1.48, "Mn": 1.99}}, "ground_state": {"method": "r²SCAN", "program": "dft", "energy_above_hull_meV_per_atom": 37, "magnetic_order": "ferromagnetic"}, "notes_on_the_results": {"notes": ["Another cut of this face gives 1.8 J/m²."]}, "run_times": {"this_property": ["The learned potential PET-OMat, first guess at the structure, which DFT may not use (8 atoms): 9 s on 4 vCPUs (Intel Xeon).", "The learned potential PET-OMat, screening and relaxations of candidate slabs, 3 runs (at most 96 atoms): from 35 s (1 face) to 2.7 min (14 faces) on 16 vCPUs, summing to 3.9 min.", "r²SCAN relaxation in a fixed cell (24 atoms, 72 k-points, spin-polarised, cell with vacuum, 5 steps): 1.9 min on 16 vCPUs (AMD EPYC).", "r²SCAN single point (24 atoms, 156 k-points, spin-polarised, cell with vacuum): 9.8 min on 4 vCPUs (Intel Xeon Platinum 8488C).", "r²SCAN single point, 3 runs (8 atoms, spin-polarised): from 5.0 min to 7.6 min (both of those: 2,340 k-points) on 4 vCPUs (Intel Xeon), summing to 19 min.", "r²SCAN relaxation in a fixed cell, 3 runs (24 atoms, spin-polarised, cell with vacuum): from 2.6 min (72 k-points, 7 steps) to 4.0 min (72 k-points, 6 steps) on 16 vCPUs (Intel Xeon), summing to 9.9 min.", "r²SCAN single point, 3 runs (24 atoms, spin-polarised, cell with vacuum): from 1.8 min to 3.5 min (both of those: 156 k-points) on 16 vCPUs (Intel Xeon), summing to 8.5 min.", "Together these used 8.4 vCPU-hours.", "These runs were for 4 cuts of its faces together."]}}